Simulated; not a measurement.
{"formula": "NiB4O7", "space_group": "P6_522", "property": "magnetic ground state among collinear orders", "method": {"name": "r²SCAN+U (U = 2.4 eV on Ni)", "program": "dft", "known_error": "On oxides and halides with a U in our tests, it told rightly whether a magnet has a net moment or is an antiferromagnet in 158 of 184, missed measured ordered moments by 0.3 μB on average, and gave an order to 10 of 11 that really have none. Its competing phases and elements may have used any of our builds. Put on one zero, their energies agreed within 0.13 meV per atom in nine of ten, but about one magnetic run in fifty ended in another state."}, "notes": ["The moments are spins alone, and a site's is that within a sphere whose radius is about 0.4 of its atom's shortest bond.", "A label such as O1 counts that element's sites, in the structure's order.", "In our tests on oxides of divalent Mn or Ni, the gap in r²SCAN with a U was mostly too narrow, by up to 1.8 eV.", "The nearest spins form triangles, whose three spins can't all be opposed. So a non-collinear order, which this search leaves out, may be lower."], "caution": "Some of these results are doubtful; see the notes after them.", "structure": {"cell": {"a": 4.259, "c": 34.901}, "sites": [["Ni", "6b", 0.0863, 0.1726, 0.75], ["B", "12c", 0.2024, 0.5209, 0.2129], ["B", "12c", 0.2064, 0.5185, 0.4774], ["O", "6b", 0.6467, 0.2934, 0.75], ["O", "12c", 0.0183, 0.2113, 0.0407], ["O", "12c", 0.1663, 0.5629, 0.7118], ["O", "12c", 0.1859, 0.5565, 0.9831]], "relaxed_in": "r²SCAN+U (U = 2.4 eV on Ni)", "starting_structure": "a calculated one from the Open Quantum Materials Database"}, "values": {"magnetic_order": "antiferromagnetic", "kind_of_order_is_decided_in_this_method": true, "net_moment_μB_per_formula_unit": 0.0, "site_moments_μB": {"Ni": [1.71, -1.71], "O1": [0.06, -0.06, 0.0], "O3": [0.03, -0.03]}, "list_of_orders": [{"order": "the ground state's order (spins opposed in 2/3 of the other Ni–Ni pairs at 4.26 Å, 2/3 of the bridged Ni–Ni pairs at 4.26 Å and none of the Ni–Ni pairs at 5.85 Å)", "energy_meV_per_magnetic_atom": -6.6}, {"order": "spins opposed in 2/3 of the other Ni–Ni pairs at 4.26 Å, 2/3 of the bridged Ni–Ni pairs at 4.26 Å and all of the Ni–Ni pairs at 5.85 Å", "energy_meV_per_magnetic_atom": -6.6}, {"order": "spins opposed in none of the other Ni–Ni pairs at 4.26 Å, none of the bridged Ni–Ni pairs at 4.26 Å and all of the Ni–Ni pairs at 5.85 Å", "energy_meV_per_magnetic_atom": 0.0}, {"order": "parallel spins", "energy_meV_per_magnetic_atom": 0}]}, "ground_state": {"method": "r²SCAN+U", "program": "dft", "energy_above_hull_meV_per_atom": 0}, "notes_on_the_results": {"notes": ["By their coarse meshes of k-points, the list's energies can be several meV off.", "Spins are opposed in 2/3 of the Ni–Ni pairs at 4.26 Å and in none at 5.85 Å. The pairs that O bridges at over 140° are Ni–O–Ni at 4.26 Å (156°), 2/3 opposed.", "This is the lowest state found from eight collinear starts. The list's distances and energies, per Ni, are from rougher runs with fewer k-points, on the structure relaxed from parallel spins. With the full k-points, and relaxed only where that promised a gain, this state lies 6.6 meV per Ni below parallel spins. Relaxing this order promised next to no gain, so its structure is the one to which the parallel start relaxed. The list leaves out further states, from 0.0 up."]}}